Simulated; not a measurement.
{"property": "hyperfine couplings of a paramagnetic defect, as ESR and ENDOR would see them", "host": "orthorhombic Si₂N₂O", "formula": "Si2N2O", "defect": "Al on a site of Si next to B on a site of Si", "symbol": "Al_Si–B_Si", "charge": 0, "spin_S": "1", "method": "Every coupling is calculated by DFT, and not measured, in the plane-wave PAW program VASP 6.6.1 (a patched build), with the tensors as in Szász, Hornos, Marsman and Gali (Phys. Rev. B 88, 075202). Each is under its method's name: the screened hybrid HSE06; DD-PBE0, an unscreened hybrid with a share of 1/ε∞ = 0.311 of exact exchange (with ε∞ from r²SCAN in our DFT code); the meta-GGA r²SCAN; or the GGA PBEsol. With less exact exchange a trapped carrier tends to spread further. The cell has 160 sites, on r²SCAN's lattice from our DFT code, with the Γ point alone, a cutoff of 400 eV and the PAW files Al_GW, B, N, O and Si_GW. The starting structure and the spin came from an earlier search over sites, shapes and spins, in r²SCAN and HSE06 in our DFT code. HSE06 relaxed it at that spin, aiming at forces under 0.05 eV/Å. Each method was then made self-consistent at that one structure and spin, from HSE06's orbitals. The contact term includes VASP's perturbative term for the core's polarisation at B, N and O, which VASP finds with a GGA's potential in every method. It leaves out the frozen core's polarisation at Al and Si. No zero-field splitting is given, since this method can't give one for spins on heavier atoms or on separate anions. The calculation is scalar-relativistic, with no spin–orbit coupling, and so has no g shift and no orbital term. It has no vibrations either. Nuclear spins, moments and abundances are from EasySpin's table, after Stone (IAEA INDC(NDS)-0658 and 0650).", "lab_check": "For nuclei other than transition-metal guests' own, the method passed its check against 73 measured couplings of 45 centres: HSE06's median error in a coupling's size was 7%, with 65 within 30%. DD-PBE0's was 7%, r²SCAN's 10% and PBEsol's 19%. HSE06's median error in 16 measured quadrupole couplings' sizes was 8%, and 58 of 71 centres had the point group of their source's model. Signs weren't checked, and many of the measured values were read from abstracts or from others' tables. Another 8 measured centres have no finished calculation.", "known_error": "In tests in HSE06 on a few centres, the largest coupling of the atom with the most spin changed by up to 7% in a cell twice as large (5 centres, in SiC, AlN, Si₃N₄ and HfO₂), by up to 3% with a higher cutoff and finer grids (9 centres), and by under 1% when relaxed further (10). In the first two of those tests, weaker couplings changed by up to 11% and 6%. All of those were at the Γ point. For five more centres in smaller cells of InGaZnO₄, In₂O₃ and ZnO, three of them at a mean-value point, the higher cutoff and finer grids changed none by over 4%. In narrower gaps the spin reaches further, and the errors are larger: for Se⁺ in Si, in PBEsol, 512 sites on a mesh changed the nearest Si's coupling by about 20%, and a weaker one by over a factor of two. Each PAW file was tested on a few small radicals or free ions, against all-electron X2C in PySCF in the same functional, with the coupling's operator by our own code. Each isotope below has VASP's error in a for the worst test with s-like spin, and for the worst with pure p or d spin, whose a comes from polarisation alone, where there was such a test. Those errors are percentages of the all-electron HSE06 value, and a positive one lies on the side away from zero. With p or d spin, much of r²SCAN's and PBEsol's difference from HSE06 in a is this error in the core's treatment, so b and the atoms' spins compare the functionals more fairly. The field gradients weren't tested in that way. Quadrupole couplings of B, Zn, Ga, Ge and In may be somewhat off. Searching 61 defects again, with three times the random moves, found a lower state at 7 of their 183 stable charges (4%).", "definitions": "Couplings are for H = S·A·I, with the state's whole spin S, and include the sign of the isotope's magnetic moment. The isotropic part a is the contact term. The axial part b is half of the dipolar principal value of largest size, so an axial tensor has a + 2b along its axis and a − b across it. At g = 2, 28.0 MHz splits a line by 1 mT. Vzz is the electric field gradient's principal value of largest size, and η is |Vxx − Vyy|/|Vzz|. In the methods other than HSE06, b and Vzz are from the principal values whose axes lie nearest to HSE06's. An atom's spin is the net spin, in electrons, of all the space that is nearer to it than to any other atom, so a vacancy's is shared among its neighbours. The parts by angular momentum are those within its PAW sphere, which misses much of a diffuse orbital and can take in some of a neighbour's. Places are in Å from the defect's middle. They and the axes are in the Cartesian frame of the primitive cell below. A small v is a vacancy.", "notes": ["The quadrupole coupling of Al may be somewhat too small, through its PAW file."], "structure_in_HSE06": {"in_words": "One B lies on a 4-fold site of Si, with 1 O at 1.44 Å and 3 N at 1.54 to 1.66 Å. One Al lies on a 4-fold site of Si, with 1 O at 1.70 Å and 3 N at 1.81 to 1.93 Å. Those two atoms are 3.17 Å apart.", "atoms_as_element_x_y_z_spin": ["B -0.65 -1.44 0.04 -0.02", "Al 0.65 1.44 -0.04 0.00", "O -2.04 -1.10 0.11 0.07", "N -0.25 -2.78 0.70 0.06", "N 0.15 -0.26 0.73 0.83", "N -0.22 -1.52 -1.56 0.80", "O 2.29 1.69 0.30 0.01", "N -0.40 2.68 0.77 0.02", "N 0.24 1.25 -1.79 0.06"]}, "spin_on_all_atoms_by_element": {"HSE06": {"Al": 0.0, "B": -0.02, "N": 1.87, "O": 0.15, "Si": 0.0}, "DD-PBE0": {"Al": 0.0, "B": -0.02, "N": 1.89, "O": 0.13, "Si": 0.0}, "r²SCAN": {"Al": 0.0, "B": -0.03, "N": 1.85, "O": 0.18, "Si": -0.01}, "PBEsol": {"Al": 0.0, "B": -0.01, "N": 1.75, "O": 0.24, "Si": 0.02}}, "isotopes": {"¹¹B": {"I": "3/2", "γ/2π_MHz/T": 13.663, "Q_barn": 0.04059, "natural_abundance_percent": 80.1, "tests_on_radicals": {"with s-like spin": {"all_electron_a_in_HSE06_MHz": 375, "VASP's_error_percent": {"HSE06": 1, "r²SCAN": 2, "PBEsol": 4}}, "with pure p spin": {"all_electron_a_in_HSE06_MHz": -22.0, "VASP's_error_percent": {"HSE06": 99, "r²SCAN": -81, "PBEsol": 5}}, "VASP's_error_in_b_in_HSE06_percent": 2}}, "²⁷Al": {"I": "5/2", "γ/2π_MHz/T": 11.103, "Q_barn": 0.1466, "natural_abundance_percent": 100.0, "tests_on_radicals": {"with s-like spin": {"all_electron_a_in_HSE06_MHz": 640, "VASP's_error_percent": {"HSE06": -1, "r²SCAN": -5, "PBEsol": 0}}, "with pure p spin": {"all_electron_a_in_HSE06_MHz": -118, "VASP's_error_percent": {"HSE06": 4, "r²SCAN": 11, "PBEsol": -4}}, "VASP's_error_in_b_in_HSE06_percent": 0}}, "¹⁴N": {"I": "1", "γ/2π_MHz/T": 3.078, "Q_barn": 0.02044, "natural_abundance_percent": 99.632, "tests_on_radicals": {"with s-like spin": {"all_electron_a_in_HSE06_MHz": 127, "VASP's_error_percent": {"HSE06": 2, "r²SCAN": 13, "PBEsol": 5}}, "with pure p spin": {"all_electron_a_in_HSE06_MHz": 26.2, "VASP's_error_percent": {"HSE06": 6, "r²SCAN": 67, "PBEsol": 22}}, "VASP's_error_in_b_in_HSE06_percent": 3}}, "¹⁷O": {"I": "5/2", "γ/2π_MHz/T": -5.774, "Q_barn": -0.0256, "natural_abundance_percent": 0.038, "tests_on_radicals": {"with s-like spin": {"all_electron_a_in_HSE06_MHz": -275, "VASP's_error_percent": {"HSE06": 3, "r²SCAN": 15, "PBEsol": 6}}, "with pure p spin": {"all_electron_a_in_HSE06_MHz": -58.8, "VASP's_error_percent": {"HSE06": 5, "r²SCAN": 69, "PBEsol": 19}}, "VASP's_error_in_b_in_HSE06_percent": 2}}, "²⁹Si": {"I": "1/2", "γ/2π_MHz/T": -8.465, "natural_abundance_percent": 4.6832, "tests_on_radicals": {"with s-like spin": {"all_electron_a_in_HSE06_MHz": -416, "VASP's_error_percent": {"HSE06": 1, "r²SCAN": -5, "PBEsol": 2}}, "with pure p spin": {"all_electron_a_in_HSE06_MHz": -145, "VASP's_error_percent": {"HSE06": 3, "r²SCAN": -15, "PBEsol": 8}}, "VASP's_error_in_b_in_HSE06_percent": -1}}}, "about_the_shells": "No symmetry was imposed on the runs. The approximate point group has those of the crystal's operations that keep the nearby atoms within 0.07 Å (0.2 Å in a flexible network, if its bonds match), and the main spins and their couplings within 15%, in HSE06 or on a mesh if one was run. Spins and tensors are averaged over it, since the supercell and its k-point often have less symmetry than the defect. Where they split like nuclei by more than that, the group found is too low. A shell is the nuclei of one element that lie about as far from the defect's middle and whose principal values match within about 5% of the largest, by symmetry or by chance. Its values are their mean, and its place, neighbours and axis are those of one of them. Only the defect's own atoms, those with the most spin and the most strongly coupled are given, and none that lies nearly as close to the defect's image in the next cell. The values are for one frozen structure, whose spin can be gathered on fewer atoms than ESR finds. A real centre that hops or tunnels between like distortions shows their average, and one on another of the host's sites may differ.", "approximate_point_group": "C1", "shells": [{"nucleus": "¹¹B", "count": 1, "role": "the defect's own", "place_Å": "-0.65 -1.44 0.04", "from_the_nearest_atom_with_the_most_spin_Å": 1.58, "neighbours": "1 O at 1.44 Å and 3 N at 1.54 to 1.66 Å", "spin_on_each_atom": {"HSE06": -0.02, "DD-PBE0": -0.021, "r²SCAN": -0.026, "PBEsol": -0.014}, "spin_in_its_sphere_in_HSE06": {"s": -0.008, "p": -0.026}, "isotropic_a_MHz": {"HSE06": -16.7, "DD-PBE0": -17.6, "r²SCAN": -18.2, "PBEsol": -11.9}, "core's_part_of_a_in_HSE06_MHz": 1.85, "axial_b_MHz": {"HSE06": 1.03, "DD-PBE0": 1.08, "r²SCAN": 0.84, "PBEsol": 0.66}, "principal_values_in_HSE06_MHz": [-18.4, -17.0, -14.6], "axis_of_b_in_HSE06": "0.22 0.54 0.81", "quadrupole_coupling_eQVzz/h_MHz": {"HSE06": 0.9, "DD-PBE0": 0.94, "r²SCAN": 0.82, "PBEsol": 0.63}, "η_in_HSE06": 0.69}, {"nucleus": "²⁷Al", "count": 1, "role": "the defect's own", "place_Å": "0.65 1.44 -0.04", "from_the_nearest_atom_with_the_most_spin_Å": 1.93, "neighbours": "1 O at 1.70 Å and 3 N at 1.81 to 1.93 Å", "spin_on_each_atom": {"HSE06": -0.001, "DD-PBE0": -0.001, "r²SCAN": -0.003, "PBEsol": 0.001}, "spin_in_its_sphere_in_HSE06": {"s": -0.003, "p": -0.006, "d": 0.002}, "isotropic_a_MHz": {"HSE06": -12.4, "DD-PBE0": -12.7, "r²SCAN": -13.2, "PBEsol": -10.5}, "axial_b_MHz": {"HSE06": 0.34, "DD-PBE0": 0.34, "r²SCAN": 0.26, "PBEsol": 0.29}, "principal_values_in_HSE06_MHz": [-13.0, -12.6, -11.7], "axis_of_b_in_HSE06": "0.48 0.87 -0.10", "quadrupole_coupling_eQVzz/h_MHz": {"HSE06": 10.1, "DD-PBE0": 10.3, "r²SCAN": 9.28, "PBEsol": 8.63}, "η_in_HSE06": 0.04}, {"nucleus": "¹⁴N", "count": 1, "place_Å": "-0.22 -1.52 -1.56", "from_the_nearest_atom_with_the_most_spin_Å": 2.64, "neighbours": "1 B at 1.66 Å and 2 Si at 1.81 to 1.82 Å", "spin_on_each_atom": {"HSE06": 0.802, "DD-PBE0": 0.837, "r²SCAN": 0.72, "PBEsol": 0.549}, "spin_in_its_sphere_in_HSE06": {"s": 0.022, "p": 0.523}, "isotropic_a_MHz": {"HSE06": 16.1, "DD-PBE0": 17.3, "r²SCAN": 25.1, "PBEsol": 8.62}, "core's_part_of_a_in_HSE06_MHz": -19.2, "axial_b_MHz": {"HSE06": 19.0, "DD-PBE0": 19.7, "r²SCAN": 17.4, "PBEsol": 12.8}, "principal_values_in_HSE06_MHz": [54.2, -3.22, -2.51], "axis_of_b_in_HSE06": "0.86 -0.46 0.20", "quadrupole_coupling_eQVzz/h_MHz": {"HSE06": 3.84, "DD-PBE0": 4.12, "r²SCAN": 3.2, "PBEsol": 1.7}, "η_in_HSE06": 0.14}, {"nucleus": "¹⁴N", "count": 1, "role": "the one with the most spin in HSE06", "place_Å": "0.15 -0.26 0.73", "neighbours": "1 B at 1.58 Å, 1 Si at 1.77 Å and 1 Al at 1.93 Å", "spin_on_each_atom": {"HSE06": 0.832, "DD-PBE0": 0.855, "r²SCAN": 0.784, "PBEsol": 0.658}, "spin_in_its_sphere_in_HSE06": {"s": 0.02, "p": 0.533}, "isotropic_a_MHz": {"HSE06": 13.8, "DD-PBE0": 14.7, "r²SCAN": 24.6, "PBEsol": 8.18}, "core's_part_of_a_in_HSE06_MHz": -19.5, "axial_b_MHz": {"HSE06": 19.5, "DD-PBE0": 20.0, "r²SCAN": 18.6, "PBEsol": 15.0}, "principal_values_in_HSE06_MHz": [52.9, -5.76, -5.63], "axis_of_b_in_HSE06": "0.87 -0.45 -0.21", "quadrupole_coupling_eQVzz/h_MHz": {"HSE06": 4.68, "DD-PBE0": 4.85, "r²SCAN": 4.32, "PBEsol": 3.19}, "η_in_HSE06": 0.48}, {"nucleus": "¹⁷O", "count": 1, "place_Å": "-2.04 -1.10 0.11", "from_the_nearest_atom_with_the_most_spin_Å": 2.42, "neighbours": "1 B at 1.44 Å and 1 Si at 1.63 Å", "spin_on_each_atom": {"HSE06": 0.071, "DD-PBE0": 0.066, "r²SCAN": 0.083, "PBEsol": 0.097}, "spin_in_its_sphere_in_HSE06": {"s": 0.004, "p": 0.062}, "isotropic_a_MHz": {"HSE06": -16.2, "DD-PBE0": -17.5, "r²SCAN": -16.2, "PBEsol": -10.7}, "core's_part_of_a_in_HSE06_MHz": 5.0, "axial_b_MHz": {"HSE06": 3.25, "DD-PBE0": 3.03, "r²SCAN": 3.69, "PBEsol": 3.98}, "principal_values_in_HSE06_MHz": [-21.0, -17.9, -9.73], "axis_of_b_in_HSE06": "-0.62 0.71 -0.33", "quadrupole_coupling_eQVzz/h_MHz": {"HSE06": -6.77, "DD-PBE0": -6.9, "r²SCAN": -6.3, "PBEsol": -5.9}, "η_in_HSE06": 0.17}, {"nucleus": "²⁹Si", "count": 1, "place_Å": "0.61 -0.28 2.43", "from_the_nearest_atom_with_the_most_spin_Å": 1.77, "neighbours": "1 O at 1.62 Å and 3 N at 1.70 to 1.77 Å", "spin_on_each_atom": {"HSE06": 0.003, "DD-PBE0": 0.003, "r²SCAN": -0.001, "PBEsol": 0.004}, "spin_in_its_sphere_in_HSE06": {"s": -0.003, "p": -0.008, "d": 0.005}, "isotropic_a_MHz": {"HSE06": 14.5, "DD-PBE0": 15.3, "r²SCAN": 14.4, "PBEsol": 10.4}, "axial_b_MHz": {"HSE06": 0.11, "DD-PBE0": 0.11, "r²SCAN": 0.12, "PBEsol": 0.17}, "principal_values_in_HSE06_MHz": [14.8, 14.5, 14.4], "axis_of_b_in_HSE06": "-0.41 -0.60 0.69"}, {"nucleus": "²⁹Si", "count": 1, "place_Å": "-0.66 -3.04 -2.44", "from_the_nearest_atom_with_the_most_spin_Å": 4.29, "neighbours": "1 O at 1.60 Å and 3 N at 1.70 to 1.81 Å", "spin_on_each_atom": {"HSE06": -0.002, "DD-PBE0": -0.002, "r²SCAN": -0.004, "PBEsol": 0.002}, "spin_in_its_sphere_in_HSE06": {"s": -0.003, "p": -0.008, "d": 0.003}, "isotropic_a_MHz": {"HSE06": 13.7, "DD-PBE0": 14.5, "r²SCAN": 13.0, "PBEsol": 9.38}, "axial_b_MHz": {"HSE06": 0.25, "DD-PBE0": 0.24, "r²SCAN": 0.25, "PBEsol": 0.2}, "principal_values_in_HSE06_MHz": [14.2, 13.6, 13.3], "axis_of_b_in_HSE06": "0.79 -0.61 -0.07"}, {"nucleus": "²⁹Si", "count": 1, "place_Å": "0.67 -0.21 -2.46", "from_the_nearest_atom_with_the_most_spin_Å": 3.23, "neighbours": "1 O at 1.62 Å and 3 N at 1.66 to 1.82 Å", "spin_on_each_atom": {"HSE06": -0.008, "DD-PBE0": -0.007, "r²SCAN": -0.012, "PBEsol": -0.005}, "spin_in_its_sphere_in_HSE06": {"s": -0.003, "p": -0.009}, "isotropic_a_MHz": {"HSE06": 13.2, "DD-PBE0": 13.7, "r²SCAN": 13.3, "PBEsol": 10.0}, "axial_b_MHz": {"HSE06": -0.36, "DD-PBE0": -0.35, "r²SCAN": -0.41, "PBEsol": -0.26}, "principal_values_in_HSE06_MHz": [13.7, 13.4, 12.5], "axis_of_b_in_HSE06": "0.12 0.08 0.99"}], "agreement_between_methods": {"about": "Each is against HSE06. The overlap is 1 − Σ|s − s′|/Σ(|s| + |s′|) over all atoms, and is 1 where their spins are the same. The counts and the mean are over the shells above that have a principal value of 5 MHz or more in HSE06, and the mean is of the changes' sizes, in the principal value whose axis lies nearest to that of HSE06's largest.", "DD-PBE0": {"overlap_of_the_atoms'_spins": 0.97, "shells_with_the_same_sign_of_a": "8 of 8", "same_strongest_shell": true, "mean_change_in_the_largest_principal_value_percent": 4}, "r²SCAN": {"overlap_of_the_atoms'_spins": 0.93, "shells_with_the_same_sign_of_a": "8 of 8", "same_strongest_shell": false, "mean_change_in_the_largest_principal_value_percent": 7}, "PBEsol": {"overlap_of_the_atoms'_spins": 0.79, "shells_with_the_same_sign_of_a": "8 of 8", "same_strongest_shell": false, "mean_change_in_the_largest_principal_value_percent": 26}}, "host_crystal": {"space_group": "Cmc2_1", "primitive_cell_Å": ["0.0000 0.0000 4.8559", "4.4423 2.7505 0.0000", "-4.4423 2.7505 0.0000"], "supercell_matrix": [[-2, 2, 1], [-2, -2, -1], [0, -2, 1]], "nearest_image_Å": 13.5}, "run_times": ["a rough start in PBEsol or PBEsol+U, an HSE06 relaxation, and the couplings in HSE06 and then in the three other methods, in VASP (160 atoms): 5,548 s on 16 vCPUs (AMD EPYC)."]}